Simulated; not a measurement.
{"formula": "AgCuHgSiSe4", "space_group": "I-4", "property": "point defect", "of": {"defect": "Cu vacancy"}, "method": {"name": "HSE06 supercell at one k-point, with the atoms held where r²SCAN left them after a search in PBEsol, and corrected for its size", "program": "VASP 6.6.1, with our DFT code for the band gap and the permittivities, and pydefect 0.10.1 for the correction", "known_error": "This sort of defect wasn't checked systematically, but donors' levels deeper than 0.1 eV were 0.3 eV from measured ones on average, and anion vacancies' 0.5 eV."}, "notes": ["A shallow level's depth isn't the hybrid's own, since the model takes its mass and permittivity from the study in r²SCAN.", "The remaining notes are on the crystal's structure and ground state.", "r²SCAN puts Cu's and Ag's filled d levels too high, so such a compound's gap is typically 0.6 to 1.1 eV too narrow, and can close."], "caution": "Some of these results are doubtful; see the notes after them.", "structure": {"cell": {"a": 5.864, "c": 11.209}, "sites": [["Ag", "2a", 0, 0, 0], ["Cu", "2b", 0, 0, 0.5], ["Hg", "2c", 0, 0.5, 0.25], ["Si", "2d", 0, 0.5, 0.75], ["Se", "8g", 0.2034, 0.2641, 0.6251]], "relaxed_in": "r²SCAN", "starting_structure": "a calculated one from the Open Quantum Materials Database"}, "values": {"host_band_gap_eV": 0.85, "stable_charges": [0, -1], "transition_levels": [{"charges": "0/-1", "above_valence_band_eV": 0.04, "below_conduction_band_eV": 0.81, "kind": "shallow acceptor"}]}, "ground_state": {"method": "r²SCAN", "program": "our DFT code", "energy_above_hull_meV_per_atom": 8, "magnetic_order": "none"}, "notes_on_the_results": {"notes": ["Charges from +1 to −1 were calculated, in a supercell of 48 atoms whose images lie 10.8 Å apart. There, at one mean-value k-point, away from Γ, VASP relaxed six defect structures with PBEsol, and then, with r²SCAN, the best at each charge that the defect held. A relaxation stops, often at its first step in the second functional, once it is predicted to gain under 4 meV more in the first or 8 meV in the second, and that gain is counted. One that runs out of steps may have up to 50 meV left. The size correction (after Kumagai and Oba) uses a static permittivity of 11.9 to 18.4 by axis, from our DFT code's perturbation theory with r²SCAN. That functional gives this crystal a direct gap of only 0.17 eV, so the permittivity is a rough one, from a coarse k-mesh that avoids the points of high symmetry.", "VASP then ran HSE06 on two of the defect's structures and on the perfect cell, with the atoms held. Those are the states that were stable in r²SCAN or might become so, and the hybrid hasn't tested any other charge. The valence-band top is the perfect cell's highest level, moved by r²SCAN's step from its k-point to the true top, and the gap of 0.8 eV is HSE06's by our DFT code. These values leave out spin–orbit coupling, which narrows the ground state's gap by 0.04 eV.", "As the Fermi level rises through the gap, the defect's charge goes from 0 to −1. (0/−1) is shallow: no deeper state of its hole was found, and a hydrogen-like model with a calculated band mass of 0.66 free-electron masses binds it by roughly 0.036 eV. No positive state was found to be stable in the gap.", "Counting from the valence-band top, the study from r²SCAN's energies, in the same gap, has (0/−1) shallow, about 0.036 eV from the valence-band top by a hydrogen-like model.", "At a charge of −1, its 4 nearest Se (at first 2.41 Å away) move about 0.1 Å inwards.", "In HSE06 some of the charge is in a band at a charge of 0, so that state is left out.", "These further numbers aren't settled. A state at a charge of 0 isn't counted, since some of the charge is in a band. If it is counted, then by HSE06's own states, at 0 and −1, (0/−1) lies 0.11 eV above the valence-band top. The energy of so spread a hole depends on the cell. At its one k-point, the perfect crystal's highest filled level lies 0.10 eV below the valence-band top, and the hole gains up to 0.11 eV by exchange with itself."]}, "run_times": {"this_property": ["Our DFT code, r²SCAN single point (8 atoms, 4×4×4 k-mesh): 10 s on 4 vCPUs (AMD EPYC).", "Our DFT code, HSE06 single point with band energies, 2 runs (8 atoms, 75 k-points): 58 s (bands at 2 k-points) and 87 s (bands at 3 k-points) on 16 vCPUs (AMD EPYC).", "Our DFT code, HSE06 single point (8 atoms, 75 k-points): 43 s on 16 vCPUs (AMD EPYC).", "Our DFT code, r²SCAN single point with band energies (8 atoms, 5×5×5 k-mesh, bands at 4 k-points): 13 s on 4 vCPUs (AMD EPYC).", "Our DFT code, r²SCAN DFPT permittivity and Born charges with their ground state (8 atoms, 4×4×4 k-mesh): 3.9 min on 16 vCPUs (AMD EPYC).", "Our DFT code, r²SCAN DFPT Γ-point phonons with their ground state (8 atoms, 4×4×4 k-mesh): 9.1 min on 16 vCPUs (AMD EPYC).", "pydefect, finite-size charge corrections, 6 runs: 2 to 3 s each on 4 vCPUs (AMD EPYC), summing to 13 s.", "Its runs, timed or not, include those on the perfect crystal, and the semilocal search for the defect's structures."]}}